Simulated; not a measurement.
{"formula": "InVO4", "space_group": "Cmcm", "property": "relaxed structure and ground state", "method": {"name": "rVV10", "program": "VASP 6.6.1", "in_general": "The crystal is relaxed with density functional theory in VASP, a plane-wave PAW code, using rVV10, a nonlocal van der Waals functional, with spin. DFT starts from a learned potential's guess (PET-MAD or PET-OMat) where that lies near the starting structure, and from the starting structure too where the guess goes far. A few collinear magnetic orders are tried wherever a moment survives, and the relaxation keeps the starting symmetry unless such an order lowers it. All this is at 0 K, for perfectly ordered crystals, without zero-point energy, spin–orbit coupling or a Hubbard U. VASP gives the energies, forces and stresses, and our own optimiser moves the atoms and the cell, with the stress corrected for the finite cutoff."}, "values": {"volume_Å3_per_atom": 14.0, "density_g_per_cm3": 4.54, "formation_energy_eV_per_atom": -2.2, "band_gap_eV": 2.88, "least_direct_gap_eV": 2.88, "magnetic_order": "none"}, "structure": {"cell": {"a": 5.823, "b": 8.588, "c": 6.72}, "sites": [["In", "4a", 0, 0, 0], ["V", "4c", 0, 0.3617, 0.25], ["O", "8f", 0, 0.2504, 0.044], ["O", "8g", 0.2438, 0.978, 0.25]], "relaxed_in": "rVV10", "starting_structure": "a measured one from the Crystallography Open Database", "before_relaxation": {"space_group": "Cmcm", "cell": {"a": 5.765, "b": 8.542, "c": 6.592}, "sites": [["In", "4a", 0, 0, 0], ["V", "4c", 0, 0.3626, 0.25], ["O", "8f", 0, 0.2503, 0.0434], ["O", "8g", 0.2407, 0.9787, 0.25]]}}, "measured": ["Measured at an unlisted temperature: a = 5.765 Å, b = 8.542 Å and c = 6.592 Å (Touboul and Tolédano, Acta Crystallographica B 36, 240, 1980; COD 2106117). The relaxed volume is 3.5% larger. In the measured cell, the relaxed fractional coordinates put every atom within 0.02 Å of its measured place."], "notes_on_the_results": {"notes": ["Relaxed InVO₄: space group Cmcm, 12 atoms in the primitive cell, 14.00 Å³ per atom, 4.54 g/cm³", "Neighbours: In has 6 O (2 at 2.17 and 4 at 2.21 Å) [InO₆ octahedron, angles 80 to 100°]. V has 4 O (2 at 1.68 and 2 at 1.80 Å) [VO₄ tetrahedron]. O1 has 1 V at 1.68 Å and 1 In at 2.17 Å (V–O–In 132°). O2 has 1 V at 1.80 Å and 2 In at 2.21 Å. The shortest In–In distance is 3.36 Å and In–V 3.53 Å.", "Formation energy: −2.200 eV per atom, from fcc In (space group Fm-3m, not its usual form), bcc V (space group Im-3m) and O₂ molecules.", "Magnetism: no moments survive from a start with parallel spins.", "Band gap (rVV10): 2.88 eV, direct, at the zone-boundary point k = (0, 1, 0). Here k is in the reciprocal axes of the conventional cell."]}, "run_times": {"this_calculation": ["VASP, rVV10 single point, 2 runs (12 atoms): 1.8 min (32 k-points, spin-polarised, light settings) and 2.4 min (128 k-points) on 16 vCPUs (AMD EPYC).", "The learned potential PET-OMat, finite-difference Hessian to precondition DFT's relaxation (12 atoms): 10 s on 4 vCPUs (Intel Xeon).", "VASP, rVV10 relaxation (12 atoms, 32 k-points, 4 steps): 2.9 min on 16 vCPUs (Intel Xeon).", "VASP, rVV10 single point with band energies (12 atoms, 60 k-points, bands at 89 k-points): 3.2 min on 16 vCPUs (AMD EPYC).", "Together these used 2.7 vCPU-hours."]}}